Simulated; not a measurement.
{"formula": "CsBrCl", "space_group": "I4/mmm", "property": "band gap", "method": {"name": "HSE06, without phonons or spin–orbit coupling, but for the values that name the coupling", "program": "dft", "known_error": "In our tests on 150 semiconductors to which it gave 1 to 4 eV, HSE06 missed the measured gap by 0.3 eV on average, and was up to about 1 eV too narrow in ionic ones."}, "notes": ["Coordinates of k are in the reciprocal axes of the conventional cell."], "values": {"band_gap_eV": 3.3, "gap_type": "direct", "valence_top_at": "zone-boundary point k = (0, 0, 1)", "conduction_bottom_at": "zone-boundary point k = (0, 0, 1)", "least_direct_gap_eV": 3.3, "band_gap_with_spin_orbit_eV": 3.29}, "structure": {"cell": {"a": 4.718, "c": 21.381}, "sites": [["Cs", "4e", 0, 0, 0.1513], ["Br", "4e", 0, 0, 0.4427], ["Cl", "4e", 0, 0, 0.3108]], "relaxed_in": "r²SCAN+rVV10", "starting_structure": "a calculated one from the Alexandria database"}, "ground_state": {"method": "r²SCAN+rVV10", "program": "dft", "energy_above_hull_meV_per_atom": 25, "band_gap_eV": 2.65, "magnetic_order": "none"}, "notes_on_the_results": {"notes": ["The gap with spin–orbit coupling is HSE06's, less the 0.01 eV that the coupling takes from the gap in r²SCAN on this structure.", "The remaining notes are on the crystal's structure and ground state.", "The crystal's relaxation began in space group C2/m with 6 atoms in the primitive cell, and ended within 0.03 Å of the higher symmetry of space group I4/mmm."]}, "run_times": {"this_property": ["HSE06 single point with band energies (6 atoms, 60 k-points, bands at 3 k-points): 11 s on 16 vCPUs (AMD EPYC).", "r²SCAN single point, 2 runs (6 atoms): 6 s (48 k-points) and 9 s (160 k-points) on 4 vCPUs (AMD EPYC).", "r²SCAN single point with band energies, 3 runs (6 atoms, 48 k-points): from 7 s (bands at 15 k-points) to 13 s (bands at 104 k-points) on 4 vCPUs (AMD EPYC), summing to 29 s.", "r²SCAN+SOC single point with band energies (6 atoms, 48 k-points, with a search for the band edges over many further k-points): 10 s on 16 vCPUs (AMD EPYC).", "Together these used 8.5 vCPU-minutes.", "Of these, the runs added for a study of the band edges with spin–orbit coupling (methods run: r²SCAN, r²SCAN+SOC) used 5.6 vCPU-minutes.", "A calculation may also rest on runs that weren't added for it."]}}